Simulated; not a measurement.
{"formula": "Zn2PAt", "space_group": "I-42d", "property": "relaxed structure and formation energy", "method": {"name": "r²SCAN+rVV10", "program": "our DFT code", "known_error": "On compounds with a large volume per atom in our tests, it missed measured formation enthalpies by 0.06 eV per atom and volumes by 1.7% on average."}, "notes": ["A learned potential took the relaxation's first steps, and DFT finished it. No distortion of lower symmetry was looked for, except any that an order of spins or orbitals brings, so the crystal may be unstable against one.", "The values with spin–orbit coupling rest on a further run, with no atom moved. All the others leave it out. In our tests on six compounds, our DFT code and VASP differed by 0.01 eV per atom on average in the coupling's effect on the formation energy.", "The hull is built from a list of measured and predicted phases of these elements, in the same method. Most of those were relaxed by a learned potential and then loosely by DFT, which in a few left the potential's cell as it was.", "Our list of phases has no other structure of this formula, so none was compared.", "Nearly all the compounds of At from which the hull is built are copies of like elements' compounds, so a missing competing phase is likelier than usual.", "Spin–orbit coupling, left out unless a result names it, is strong in At. In our r²SCAN tests it raised four astatides' formation energies by 0.2 eV per At atom, lowered KAtF₄'s by as much, and narrowed the astatides' gaps by up to 0.9 eV.", "Astatine has no stable isotope, so this crystal is radioactive.", "The gap in r²SCAN+rVV10 is typically 20 to 30% too narrow, by our tests.", "With spin–orbit coupling a gap in r²SCAN+rVV10 is usually too narrow, so it needn't be nearer the real one than the gap without."], "structure": {"cell": {"a": 6.008, "c": 11.649}, "sites": [["Zn", "8d", 0.1526, 0.25, 0.125], ["P", "4a", 0, 0, 0], ["At", "4b", 0, 0, 0.5]], "relaxed_in": "r²SCAN+rVV10", "before_relaxation": {"source": "a guess, made by putting other elements into another crystal's structure, with its cell estimated from like compounds, by learned potentials and a fit to DFT's volumes", "space_group": "I-42d", "cell": {"a": 6, "c": 11.736}, "sites": [["Zn", "8d", 0.155, 0.25, 0.125], ["P", "4a", 0, 0, 0], ["At", "4b", 0, 0, 0.5]]}}, "values": {"formation_energy_eV_per_atom": -0.345, "energy_above_hull_meV_per_atom": 0, "band_gap_eV": 1.76, "gap_is_direct": true, "least_direct_gap_eV": 1.76, "density_g_per_cm3": 5.87, "volume_Å3_per_atom": 26.28, "magnetic_order": "none", "formation_energy_with_spin_orbit_eV_per_atom": -0.296, "band_gap_with_spin_orbit_eV": 1.34, "least_direct_gap_with_spin_orbit_eV": 1.34, "dimensions_of_bonding": 3, "is_polar": false, "nearest_neighbours_Å": {"Zn–P": 2.28, "Zn–At": 2.96}, "neighbours": {"Zn": "2 P at 2.28 Å (133° apart) and 2 At at 2.96 Å [ZnP₂At₂, with angles of 90, 105, 108 and 133°]", "P": "4 Zn at 2.28 Å", "At": "4 Zn at 2.96 Å"}, "shortest_distances_of_other_pairs_Å": {"Zn–Zn": 3.52}, "lowest_mixture_of_other_formulas": [{"formula": "Zn3PAt3", "space_group": "Pm", "share_of_atoms": 0.583, "formation_energy_eV_per_atom": -0.391, "structure_is_by_analogy": true}, {"formula": "Zn3P2", "space_group": "P4_2/nmc", "share_of_atoms": 0.417, "formation_energy_eV_per_atom": -0.256, "structure_is_from": "the Materials Project"}], "energy_above_that_mixture_meV_per_atom": -11}, "notes_on_the_results": {"notes": ["The formation energy is relative to hcp Zn, black P (measured enthalpies usually start from red P or else from white P, which lies higher) and solid At₂ (a calculated form, as the solid has never been made).", "The relaxed crystal is itself among the listed phases, one built by analogy with a form of Zn₂PI.", "No moments survive from a start with parallel spins.", "The band gap is direct, at Γ."]}, "run_times": {"relaxation_and_ground_state": ["The learned potential PET-MAD, first guess at the structure, which DFT may not use (8 atoms): 14 s on 4 vCPUs (AMD EPYC).", "Our DFT code, r²SCAN+rVV10 single point, 3 runs (8 atoms): from 26 s (32 k-points) to 1.8 min (75 k-points, spin-polarised) on 4 vCPUs (Intel Xeon), summing to 2.9 min.", "Our DFT code, r²SCAN+rVV10 relaxation (8 atoms, 75 k-points, 7 steps): 3.8 min on 4 vCPUs (Intel Xeon).", "Our DFT code, r²SCAN+rVV10 single point with band energies, 2 runs (8 atoms, 75 k-points): 44 s (bands at 10 k-points) and 59 s (bands at 49 k-points) on 4 vCPUs (Intel Xeon).", "Our DFT code, r²SCAN+rVV10+SOC single point with band energies (8 atoms, 32 k-points, bands at 8 k-points): 74 s on 4 vCPUs (Intel Xeon).", "Our DFT code, r²SCAN+rVV10+SOC single point with band energies (8 atoms, 32 k-points, with a search for the band edges over many further k-points): 40 s on 16 vCPUs (AMD EPYC).", "Together these used 50 vCPU-minutes."]}}